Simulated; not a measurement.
{"formula": "CoIrAl2", "space_group": "P4/mmm", "property": "plasma frequency and Fermi velocity", "method": {"name": "r²SCAN", "program": "The DFT code and BoltzTraP2 26.3.1", "known_error": "In our tests on 28 metals, its plasma frequencies missed the measured ones by 13% in the median and were mostly too high, most of all in the magnets Fe and FeSn, at 1.7 and 2.6 times the measured."}, "notes": ["BoltzTraP2 interpolated the bands from 196 irreducible k-points. The sums over the Fermi surface are at 300 K, without spin–orbit coupling. The plasma frequency is Drude's, unscreened. All electrons are taken to have one mean free path λ, which isn't calculated. Correlations that make electrons heavier are left out.", "These are the figures of the magnetic order that is given, and can change much with that order.", "The remaining notes are on the crystal's structure and ground state.", "r²SCAN puts the magnetic metals Cr, Fe and Co too low in energy beside many of their compounds, so one that has been made can seem unstable, most of all where that element is among its competing phases.", "r²SCAN can give a metal moments that are too large, or that the real one lacks, and can choose the wrong order."], "structure": {"cell": {"a": 4.169, "c": 2.911}, "sites": [["Co", "1a", 0, 0, 0], ["Ir", "1c", 0.5, 0.5, 0], ["Al", "2e", 0, 0.5, 0.5]], "relaxed_in": "r²SCAN", "starting_structure": "a calculated one from the Open Quantum Materials Database"}, "values": {"plasma_frequency_eV": 4.51, "rms_fermi_velocity_1e5_m_per_s": 7.83, "resistivity_times_mean_free_path_1e-16_ohm_m2": 19.9, "lowest_plasma_frequency_eV": 4.08, "highest_plasma_frequency_eV": 4.71, "resistivity_times_mean_free_path_along_best_axis_1e-16_ohm_m2": 17.7, "resistivity_times_mean_free_path_along_worst_axis_1e-16_ohm_m2": 26.2}, "ground_state": {"method": "r²SCAN", "program": "dft", "energy_above_hull_meV_per_atom": 31, "magnetic_order": "antiferromagnetic"}, "notes_on_the_results": {"notes": ["The plasma frequency is 4.71 eV in the ab plane and 4.08 along c, with a root mean square of 4.51. On their own k-mesh, these sums have 0.16 states per eV and atom at the Fermi level.", "The resistivity times λ is 17.7 × 10⁻¹⁶ Ω m² in the ab plane and 26.2 along c, with a harmonic mean of 19.9.", "The remaining notes are on the crystal's structure and ground state.", "The crystal lies 31 meV per atom above another structure of this formula, one from the Materials Project in space group Fm-3m."]}, "run_times": {"this_property": ["r²SCAN single point with band energies, 3 runs (8 atoms, 864 k-points, spin-polarised): from 11 s (bands at 75 k-points) to 22 s (bands at 320 k-points) on 16 vCPUs (Intel Xeon), summing to 54 s.", "BoltzTraP2, band interpolation and Boltzmann transport, 2 runs (8 atoms, 8 bands): 13 s (75 irreducible k-points) and 13 s (196 irreducible k-points) on 4 vCPUs (Intel Xeon).", "Together these used 16 vCPU-minutes."]}}